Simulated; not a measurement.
{"formula": "Ca3Ga2N4", "space_group": "C2/c", "property": "point defect", "of": {"defect": "Ga vacancy"}, "method": {"name": "r²SCAN supercell at one k-point, searched from several starting structures in PBEsol, corrected for its size, and set against HSE06's band edges", "program": "VASP 6.6.1, with our DFT code for the band edges and the permittivity, and pydefect 0.10.1 for the correction", "known_error": "This sort of defect wasn't checked systematically, but donors' levels deeper than 0.1 eV were 0.4 eV from measured ones on average, and anion vacancies' 0.6 eV, and localised holes were up to 0.8 eV too deep; formation energies were 0.5 eV off for Schottky and Frenkel pairs, nearly all in halides, and a like calculation of neutral oxygen vacancies was 0.8 eV off."}, "notes": ["Charges from +3 to −3 were calculated, in a supercell of 72 atoms whose images lie 10.0 Å apart. There, at one mean-value k-point, away from Γ, VASP relaxed 50 defect structures with PBEsol, and then, with r²SCAN, the best at each charge that the defect held. A relaxation stops, often at its first step in the second functional, once it is predicted to gain under 4 meV more in the first or 8 meV in the second, and that gain is counted. One that runs out of steps may have up to 50 meV left. The size correction (after Kumagai and Oba) uses a static permittivity of 16 to 23 by axis.", "At a charge of −1 or above, the vacancy's holes can bond the anions around it in many ways. So further starting structures brought those anions together, or moved one towards the empty site. The most promising new structures, if any, were also relaxed in r²SCAN, and count where it finds them clearly lower. A still lower one isn't ruled out.", "The remaining notes are on the crystal's structure and ground state.", "The gap in r²SCAN is typically 20 to 30% too narrow, by our tests."], "caution": "Some of these results are doubtful; see the notes after them.", "values": {"host_band_gap_eV": 3.18, "stable_charges": [-1, -2, -3], "further_charges_may_be_stable": true, "transition_levels": [{"charges": "-1/-2", "above_valence_band_eV": null, "below_conduction_band_eV": null}, {"charges": "-2/-3", "above_valence_band_eV": 1.08, "below_conduction_band_eV": 2.1, "kind": "hole localised at the defect"}], "formation_energy_with_fermi_level_at_valence_band_top_eV": {"-1": null, "-2": 6.17, "-3": 7.25}, "formation_energy_with_fermi_level_in_mid_gap_eV": 2.47, "growth_for_these_energies": {"favours_the_defect": "most", "chemical_potentials_from_elements_at_0_K_eV": {"Ga": -0.6}, "in_equilibrium_with": ["N₂ gas at 1000 K and 1 bar", "solid Ca₃GaN₃ from the Materials Project"]}, "opposite_growth": {"chemical_potentials_from_elements_at_0_K_eV": {"Ga": -0.4}, "in_equilibrium_with": ["N₂ gas at 1000 K and 1 bar", "solid CaGaN from the Materials Project"], "adds_to_formation_energy_eV": 0.21}, "unpaired_electrons": {"-2": 1, "-3": 0}, "capture_of_a_carrier": {"charge_before": -2, "captures": "electron", "zero_phonon_line_eV": 2.1, "relaxation_energy_eV": 0.65, "mean_phonon_energy_meV": 47, "huang_rhys_factor": 13.7, "classical_barrier_to_nonradiative_capture_eV": 0.82, "emission_peak_if_radiative_eV": 1.46, "emission_width_at_300_K_eV": 0.48}}, "structure": {"cell": {"a": 10.628, "b": 8.321, "c": 5.553, "beta": 91.19}, "sites": [["Ca", "4e", 0, 0.1016, 0.25], ["Ca", "8f", 0.1163, 0.3647, 0.5449], ["Ga", "8f", 0.203, 0.1192, 0.9054], ["N", "8f", 0.1178, 0.325, 0.0185], ["N", "8f", 0.158, 0.0812, 0.568]], "relaxed_in": "r²SCAN", "starting_structure": "a measured one from the Crystallography Open Database"}, "ground_state": {"method": "r²SCAN", "program": "our DFT code", "energy_above_hull_meV_per_atom": 0, "magnetic_order": "none"}, "notes_on_the_results": {"notes": ["Aligned by the mean electrostatic potential, HSE06's valence-band top lies 0.49 eV below r²SCAN's, and its conduction-band bottom 0.14 eV above r²SCAN's, whose gap is 2.55 eV with the supercell's settings. Unless it is said below, a deep level stays put while those edges move, so its depth changes by that edge's shift.", "The level (−1/−2) isn't given: a further hole may well be held like the one before it, but this method can't show how deeply. At the level (−2/−3) the hole is localised on a single N (one with 5 Ca and 1 Ga neighbours). Its energy is taken from the orbital that it empties, in the distorted cell with that orbital filled, since r²SCAN would spread it out, and moves with the valence-band top from r²SCAN to HSE06. It isn't known whether the defect can turn positive. It isn't clear whether one of its orbitals shifts with a band edge from r²SCAN to HSE06, which leaves its deepest level unsettled.", "At a charge of −3, one Ca atom nearby moves 1.0 Å towards the site, and then has 4 N at 2.24 to 2.68 Å, while one other Ca atom moves 0.5 Å towards the site. At a charge of −2 the defect has the localised hole. 49% of its orbital is on one N, with 21% in all on two more N nearby. The first N's bond to Ga, of 1.90 Å, lengthens by 0.01 Å, and its 5 bonds to Ca, of 2.28 to 2.64 Å, change by between −0.02 and +0.54 Å.", "At a charge of −1 it or the atoms near it can rearrange, but the best such structure that was found misses being stable by 0.22 eV where it comes nearest: one N atom nearby moves 1.8 Å, into the empty site, and then has 1 N at 1.37 Å.", "At a charge of −2 the defect can capture an electron from the conduction-band bottom, which frees 2.10 eV. The atoms then move, by 3.7 amu^½ Å in mass-weighted distance, and give 0.65 eV to phonons, so the emission peaks at 1.46 eV. Of that relaxation, 0.24 eV is the correction for the cell's size, mostly for the ions' polarisation beyond it. The motion and its forces are only those within the cell. By the forces that set off that motion, the phonons' mean energy is 47 meV, and so the Huang–Rhys factor is 14. That makes the band 0.41 eV wide at half its height in the cold, and 0.48 eV at 300 K. The two states' parabolas cross 0.82 eV up, which is the classical barrier to capture without light. Any error in HSE06's gap passes into these energies. Stiff modes rule the phonons' mean energy, so the Huang–Rhys factor is a lower bound. In our tests in GaN, this method's emission peaks were 0.15 to 0.9 eV too low.", "These further numbers aren't settled. States at a charge of +3, +2 and 0 aren't counted, since this method can't put a further, loosely held hole on the same footing as the trapped first one. If they are counted, then by r²SCAN's own states, at +3, +2, +1, 0, −1, −2 and −3, without the trapped one, the metastable (−1/−2) lies 0.39 eV above the valence-band top, (+3/+2) lies 0.77 eV above the valence-band top, (+2/−3) lies 0.89 eV above the valence-band top and the metastable (0/−1) lies 1.57 eV above the valence-band top. A carrier in a wide orbital is counted from its band edge there, and moves with it from r²SCAN to HSE06. The energy of so spread a hole depends on the cell. At its one k-point, the perfect crystal's highest filled level lies 0.16 eV below the valence-band top.", "With the Fermi level at the valence-band top, N on Ga's site and a distant vacancy of N together cost 3.9 eV less, so there this vacancy may turn into such a pair. Whether a charge more positive than −1 is stable isn't known, since that turns on an energy that this method can't give.", "These numbers aren't settled, and are only for information. With the Fermi level at the valence-band top, the formation energy came out at 6.04 eV or less at a charge of 0 and 6.07 eV or less at −1. A bound isn't a run's energy, but that of the next charge with a weakly bound carrier added.", "N₂ is taken as no richer than at 1000 K and 1 bar, and all else is at 0 K. With the Fermi level less than 0.77 eV below the conduction-band bottom its energy is below zero, so it would form until it had pushed the Fermi level back.", "Only the nearest neighbours are listed, so longer bonds may be left out. HSE06 often makes so wide a gap too narrow, by a few tenths of an eV or, in the widest, by over 2 eV, so levels may lie further from one edge or both than is given, and one just inside the true gap may be missed. The edges' error also passes into the formation energies of charged states, and of those with a shallow or localised carrier."]}, "run_times": {"this_property": ["Our DFT code, r²SCAN single point (18 atoms, 36 k-points): 9 s on 4 vCPUs (AMD EPYC).", "Our DFT code, HSE06 single point (18 atoms, 36 k-points): 60 s on 16 vCPUs (AMD EPYC).", "Our DFT code, r²SCAN single point with band energies (18 atoms, 90 k-points, bands at 4 k-points): 18 s on 4 vCPUs (AMD EPYC).", "Our DFT code, r²SCAN DFPT Γ-point phonons, permittivity and Born charges with their ground state (18 atoms, 72 k-points, further k-points of its own for the field's response): 47 s on 16 vCPUs (AMD EPYC).", "pydefect, finite-size charge corrections, 63 runs: 2 to 4 s each on 4 vCPUs, summing to 2.5 min.", "Its runs, timed or not, include those on the perfect crystal, and any on an element, but not those behind its hull of competing phases."]}}